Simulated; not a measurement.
{"formula": "Ba2ScInS5", "space_group": "Cmc2_1", "property": "Seebeck coefficient against doping and temperature", "of": {"carriers": "holes"}, "method": {"name": "Boltzmann equation at a constant relaxation time, on HSE06's bands with spin–orbit coupling, as our own script fitted them to its levels and r²SCAN's", "program": "The DFT code and BoltzTraP2 26.3.1", "known_error": "In our only tests with gaps over 1 eV in r²SCAN, on three oxides and TiCoSb, whose gaps reach 2.2 eV, it fell short of all 14 measured coefficients, typically by a third."}, "notes": ["BoltzTraP2 interpolated the bands from 133 k-points that symmetry leaves distinct, and misses further points near the edges by about 4 meV.", "Each mass is that of one parabolic band with as many holes and the same conductivity or Seebeck coefficient.", "The values without an axis are for grains of all orientations side by side.", "While one sign of carrier conducts, the coefficient depends on how the relaxation time changes with energy, and not on its length. The second set of values has scattering in proportion to the density of states, which in doped crystals missed measurements by more, nearly always falling short, and sometimes had the wrong sign.", "Doping only moves the Fermi level in the static crystal's bands, which is crude at 10²¹ per cm³. Phonon drag and polarons are left out, and whether the crystal can be so doped or so heated isn't calculated.", "The remaining notes are on the crystal's structure and ground state.", "The gap in r²SCAN+rVV10 is typically 20 to 30% too narrow, by our tests."], "caution": "Some of these results are doubtful; see the notes after them.", "structure": {"cell": {"a": 4.031, "b": 17.85, "c": 12.78}, "sites": [["Ba", "4a", 0, 0.1171, 0], ["Ba", "4a", 0, 0.1361, 0.3744], ["Sc", "4a", 0, 0.2141, 0.6648], ["In", "4a", 0, 0.4469, 0.2399], ["S", "4a", 0, 0.0554, 0.6285], ["S", "4a", 0, 0.2893, 0.0367], ["S", "4a", 0, 0.3112, 0.3048], ["S", "4a", 0, 0.3511, 0.6832], ["S", "4a", 0, 0.4955, 0.9094]], "relaxed_in": "r²SCAN+rVV10", "starting_structure": "a calculated one from the Alexandria database"}, "values": {"net_doping_per_cm3": [1e+18, 1e+19, 1e+20, 1e+21], "seebeck_coefficient_microvolt_per_K": {"300 K": [567, 371, 193, 68], "600 K": [684, 486, 294, 130], "900 K": [750, 552, 356, 176]}, "seebeck_coefficient_with_scattering_by_density_of_states_microvolt_per_K": {"300 K": [472, 278, 111, 13], "600 K": [593, 395, 205, 59], "900 K": [665, 467, 272, 106]}, "seebeck_coefficient_by_axis_microvolt_per_K": {"a": {"300 K": [613, 417, 236, 104], "600 K": [746, 548, 354, 181], "900 K": [808, 610, 412, 223]}, "b": {"300 K": [551, 355, 178, 53], "600 K": [656, 458, 264, 89], "900 K": [704, 506, 309, 118]}, "c": {"300 K": [568, 372, 188, 45], "600 K": [667, 469, 275, 114], "900 K": [733, 535, 339, 163]}}, "conductivity_over_relaxation_time_1e18_per_ohm_m_s": {"300 K": [0.017, 0.17, 1.6, 10], "600 K": [0.012, 0.12, 1.2, 9.1], "900 K": [0.0095, 0.094, 0.93, 7.9]}, "conductivity_over_relaxation_time_by_axis_1e18_per_ohm_m_s": {"a": {"300 K": [0.0094, 0.094, 0.97, 11], "600 K": [0.01, 0.1, 1.0, 11], "900 K": [0.011, 0.11, 1.1, 11]}, "b": {"300 K": [0.028, 0.28, 2.4, 14], "600 K": [0.017, 0.17, 1.6, 10], "900 K": [0.011, 0.11, 1.1, 7.8]}, "c": {"300 K": [0.014, 0.14, 1.3, 7.0], "600 K": [0.0093, 0.092, 0.88, 6.0], "900 K": [0.0066, 0.066, 0.64, 5.2]}}, "fermi_level_below_the_valence_band_top_eV": {"300 K": [-0.1, -0.04, 0.03, 0.15], "600 K": [-0.28, -0.16, -0.04, 0.12], "900 K": [-0.49, -0.31, -0.13, 0.08]}, "conductivity_mass_in_electron_masses": {"300 K": [1.6, 1.6, 1.8, 2.7], "600 K": [2.3, 2.3, 2.4, 3.1], "900 K": [3.0, 3.0, 3.0, 3.5]}, "seebeck_mass_in_electron_masses": {"300 K": [1.8, 1.8, 1.9, 2.3], "600 K": [2.2, 2.2, 2.2, 2.5], "900 K": [2.4, 2.4, 2.5, 2.6]}, "highest_power_factor_over_relaxation_time_1e10_W_per_m_K2_s": {"300 K": 6.4, "600 K": 16, "900 K": 25}, "doping_at_that_power_factor_per_cm3": {"300 K": 2e+20, "600 K": 7e+20, "900 K": 1e+21}, "seebeck_coefficient_at_that_power_factor_microvolt_per_K": {"300 K": 136, "600 K": 149, "900 K": 176}, "gap_of_these_bands_eV": 2.8}, "ground_state": {"method": "r²SCAN+rVV10", "program": "dft", "energy_above_hull_meV_per_atom": 14, "magnetic_order": "none"}, "notes_on_the_results": {"notes": ["The bands are r²SCAN's, corrected by a fit to HSE06's own levels at 48 k-points. Near the edges the fit misses a point that is left out of it by about 11 meV, on average.", "The bands have a gap of 2.80 eV, against a gap of 2.18 eV in r²SCAN with spin–orbit coupling.", "Within 0.3 eV of their top, the valence bands have maxima at Γ (one valley), at Γ (one valley, 0.05 eV lower), at the zone-boundary point k = (0, 0, 0.5) (one valley, in one spin–orbit branch, 0.13 eV lower), at Γ (one valley, 0.16 eV lower) and further off at other points. Here k is in the reciprocal axes of the conventional cell. Near the conduction band's bottom the fit misses one of HSE06's own levels by 26 meV. Valleys with a barrier of under 15 meV between them count as one. Where the coupling parts the spins, a valley that is named for a point may lie beside it.", "The highest power factor is sought among the dopings of 10¹⁷ to 10²¹ per cm³ that give the coefficient the carriers' own sign, and leave the Fermi level within 0.5 eV of the gap. At 900 K it is still rising at one of those limits."]}, "run_times": {"this_property": ["r²SCAN single point (18 atoms, 24 k-points): 19 s on 4 vCPUs (AMD EPYC).", "r²SCAN single point (18 atoms, 120 k-points): 15 s on 16 vCPUs (AMD EPYC).", "r²SCAN single point with band energies (18 atoms, 24 k-points, bands at 48 k-points): 19 s on 16 vCPUs (AMD EPYC).", "r²SCAN single point with band energies (18 atoms, 24 k-points, bands at 16 k-points): 12 s on 4 vCPUs (AMD EPYC).", "r²SCAN+SOC single point with band energies, 6 runs (18 atoms, 24 k-points): from 24 s (bands at 6 k-points) to 76 s (bands at 62 k-points) on 16 vCPUs, summing to 4.2 min.", "Gaussian-process model of a hybrid's correction to the bands, 4 runs: 2 to 3 s each on 4 vCPUs, summing to 9 s.", "HSE06+SOC single point with band energies, 3 runs (18 atoms, 10 k-points, light settings): from 2.5 min (bands at 18 k-points) to 3.2 min (bands at 12 k-points) on 32 vCPUs, summing to 8.3 min.", "BoltzTraP2, band interpolation and Boltzmann transport (18 atoms, 36 bands, 133 irreducible k-points): 7 s on 4 vCPUs (Intel Xeon).", "BoltzTraP2, band interpolation and search for valleys (18 atoms, 36 bands, 133 irreducible k-points): 3 s on 4 vCPUs (Intel Xeon).", "Together these used 5.8 vCPU-hours."]}}